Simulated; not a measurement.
{"material": "amorphous Hf₇₃Ba₂₇ oxynitride with 49% N", "family": "amorphous high-κ oxides", "design": {"base": "Hf", "second": "Ba", "second_percent": 27, "third": null, "third_percent": 0, "fourth": null, "fourth_percent": 0, "nitrogen": 49}, "nominal_atomic_percent": {"Ba": 11.3, "Hf": 30.55, "N": 28.49, "O": 29.66}, "method": "One cell of this glass, which learned potentials quenched from the melt and DFT then relaxed. One cell's values scatter about the glass's. Springs kept the hot anions from pairing. So fast a quench leaves more disorder than a real glass has, and the composition may really crystallise or unmix. VASP then calculated the cells in r²SCAN+rVV10 at one k-point, without spin. A cell counts as relaxed if no force is over 0.15 eV/Å. A learned potential proposes how the ions follow a strain or a field, and directions in which it slides are pinned. That can leave one cell's modulus a fifth too high. The moduli are Voigt's averages, an upper bound. Neighbours are counted within 1.32 times the cation's usual distance to its three nearest anions, and their means are over the cations. The mean bond length averages each kind of bond's median. The formation energy is from the elements' crystals and molecules, whose runs had their own cutoff and k-meshes, with no correction. The electrons' responses are plain r²SCAN's. The spectrum is of independent electrons on a finer mesh, with the empty bands raised by HSE06's shift. Tauc's line is fitted where α is 30,000 to 200,000 per cm, and no gap is given where it ends well below the cells' lowest transitions. The index is at 633 nm, from ε∞ in a finite field, with that spectrum's dispersion.", "check_against_measurements": {"summary": "Against measurements on dense films and bulk glasses of oxides and oxynitrides, this method's mean error, and its root-mean-square error in a change, were: density 1% low and 5% (45 cases); Young's modulus 18% low and 21% (29 cases); index 1% high and 3% (34 cases); dielectric constant κ 3% low and 37% (76 cases); Tauc gap 13% low and 23% (31 cases, and 1 with no value). Over amorphous materials of all sorts, they were 1% high and 2% for 50 bond lengths, and 1% high and 13% for 53 coordination numbers. No formation energy or thermal conductivity was compared.", "properties": {"density": {"bar": "met", "least_change_taken_as_resolved": "12%"}, "Young's modulus": {"bar": "missed, with an error in a change of 21% (23% among films), against a bar of 11% and 64% for predicting no change", "least_change_taken_as_resolved": "26%"}, "refractive index": {"bar": "missed, with an error in a change of 4.1% among films, against a bar of 3.5% and 19% for predicting no change", "least_change_taken_as_resolved": "7%"}, "dielectric constant κ": {"bar": "missed, with an error in a change of 37% (45% among films), against a bar of 15% and 90% for predicting no change", "least_change_taken_as_resolved": "57%"}, "Tauc gap": {"bar": "missed, with an error in a change of 23%, against a bar of 9% and 39% for predicting no change", "least_change_taken_as_resolved": "26%"}, "mean bond length": {"bar": "missed, with an error in a change of 2.7% among films, against a bar of 2% and 22% for predicting no change", "least_change_taken_as_resolved": "4%"}, "mean coordination number": {"bar": "missed, with an error in a change of 13% (15% among films), against a bar of 10% and 69% for predicting no change", "least_change_taken_as_resolved": "17%"}}}, "atoms_in_the_cell": {"Ba": 11, "Hf": 30, "N": 28, "O": 29}, "density_g_per_cm3": 8.271, "youngs_modulus_gpa": 104.809, "mean_coordination": 5.683, "mean_bond_length_angstrom": 2.325, "formation_energy_ev_per_atom": -2.606, "static_dielectric_constant": 18.519, "refractive_index": 2.28, "tauc_gap_ev": 3.47, "bulk_modulus_gpa": 90.047, "shear_modulus_gpa": 40.126, "electronic_dielectric_constant": 4.907, "hse06_gap_between_levels_at_gamma_ev": 3.339, "failures": [], "structure_from_the_learned_potential": {"cubic_cell_side_angstrom": 11.608, "positions_angstrom": {"Ba": [[6.521, 7.846, 10.032], [3.919, 3.084, 6.099], [5.031, 1.757, 9.556], [9.114, 0.8, 4.719], [2.576, 5.79, 3.398], [0.714, 0.126, 9.366], [8.789, 2.774, 7.872], [11.206, 0.113, 1.28], [2.803, 6.247, 10.562], [6.372, 5.908, 4.677], [2.343, 3.041, 0.861]], "Hf": [[5.286, 0.079, 4.308], [10.872, 9.18, 3.636], [8.456, 7.9, 1.544], [7.849, 10.871, 10.601], [8.123, 8.906, 4.752], [4.25, 9.978, 9.388], [3.828, 7.548, 7.175], [11.346, 3.145, 3.554], [5.574, 2.522, 2.161], [3.328, 11.117, 6.613], [5.314, 8.57, 1.965], [9.153, 7.193, 7.516], [2.132, 0.945, 3.734], [9.111, 5.683, 10.347], [7.465, 11.052, 1.972], [3.986, 11.49, 1.097], [10.638, 6.322, 4.688], [6.467, 10.59, 7.144], [6.146, 5.009, 8.456], [11.302, 6.23, 1.498], [8.682, 2.658, 0.729], [11.394, 3.558, 10.382], [1.897, 8.932, 1.147], [0.662, 7.958, 6.846], [9.645, 10.419, 7.508], [6.075, 5.247, 0.645], [0.754, 5.07, 7.932], [0.296, 2.164, 6.517], [10.6, 8.804, 10.144], [2.413, 9.057, 4.272]], "N": [[1.983, 6.709, 7.793], [2.254, 0.547, 1.769], [3.352, 10.891, 4.49], [10.898, 8.776, 8.098], [9.016, 10.128, 2.938], [10.503, 3.03, 5.364], [1.474, 6.98, 1.168], [4.732, 1.671, 0.555], [5.146, 0.51, 6.345], [9.951, 7.451, 2.977], [5.177, 6.053, 7.083], [0.477, 7.831, 4.764], [6.133, 10.795, 9.409], [9.653, 10.564, 9.73], [7.134, 3.637, 1.471], [6.929, 7.944, 3.126], [8.069, 0.702, 0.397], [7.815, 6.285, 0.352], [8.007, 9.008, 7.059], [3.429, 8.49, 2.579], [9.265, 3.584, 10.612], [0.941, 9.742, 2.733], [7.475, 9.469, 0.444], [10.917, 6.233, 6.786], [11.548, 5.169, 3.323], [8.084, 5.561, 8.473], [4.64, 9.537, 7.33], [5.433, 10.653, 2.303]], "O": [[4.013, 7.998, 9.33], [8.123, 0.224, 7.328], [10.212, 7.466, 0.192], [6.883, 1.131, 3.193], [0.011, 4.522, 0.535], [0.386, 1.826, 11.131], [1.67, 4.19, 9.652], [5.412, 4.86, 10.373], [10.984, 5.55, 9.558], [0.143, 0.95, 3.925], [11.327, 2.934, 8.326], [3.555, 9.963, 11.431], [4.657, 4.418, 2.099], [0.612, 9.575, 11.144], [8.995, 7.662, 9.554], [8.601, 6.906, 5.427], [9.953, 9.82, 5.406], [10.031, 2.426, 2.187], [6.098, 3.206, 7.795], [2.108, 1.175, 6.135], [1.989, 9.496, 6.472], [3.478, 7.509, 5.172], [1.809, 2.984, 3.487], [5.099, 7.07, 0.616], [1.538, 3.847, 6.565], [10.902, 0.423, 7.108], [4.333, 1.839, 3.749], [6.822, 10.417, 4.992], [3.165, 11.53, 8.74]]}}, "structure_relaxed_by_dft": {"cubic_cell_side_angstrom": 11.573, "positions_angstrom": {"Ba": [[6.643, 7.846, 9.978], [3.95, 3.157, 6.064], [5.164, 1.718, 9.517], [9.104, 0.798, 4.692], [2.593, 5.789, 3.347], [0.695, 0.203, 9.272], [8.753, 2.772, 7.724], [11.157, 0.02, 1.217], [2.928, 6.209, 10.531], [6.545, 5.678, 4.561], [2.378, 3.038, 0.819]], "Hf": [[5.282, 0.093, 4.333], [10.782, 9.08, 3.639], [8.429, 7.961, 1.574], [7.849, 10.892, 10.566], [8.051, 8.827, 4.805], [4.219, 9.893, 9.388], [3.878, 7.484, 7.133], [11.323, 3.162, 3.505], [5.619, 2.505, 2.126], [3.298, 11.107, 6.623], [5.275, 8.543, 1.988], [9.198, 7.128, 7.541], [2.209, 1.036, 3.762], [9.095, 5.505, 10.35], [7.43, 11.041, 1.972], [3.924, 11.427, 1.13], [10.626, 6.193, 4.715], [6.432, 10.542, 7.148], [6.123, 5.014, 8.385], [11.115, 6.273, 1.5], [8.776, 2.677, 0.653], [11.282, 3.499, 10.238], [1.867, 8.814, 1.098], [0.701, 7.948, 6.834], [9.609, 10.379, 7.471], [6.124, 5.249, 0.64], [0.793, 5.064, 7.914], [0.297, 2.158, 6.367], [10.62, 8.805, 10.137], [2.337, 9.069, 4.248]], "N": [[2.023, 6.702, 7.828], [2.194, 0.571, 1.807], [3.334, 10.894, 4.478], [10.849, 8.75, 8.049], [8.943, 10.026, 2.917], [10.424, 3.223, 5.306], [1.402, 6.851, 1.059], [4.689, 1.638, 0.558], [5.142, 0.53, 6.36], [9.852, 7.336, 3.04], [5.179, 5.954, 6.894], [0.437, 7.784, 4.764], [6.091, 10.712, 9.415], [9.665, 10.533, 9.734], [7.186, 3.597, 1.395], [6.834, 7.887, 3.197], [8.096, 0.726, 0.426], [7.881, 6.297, 0.372], [7.98, 8.945, 7.075], [3.361, 8.441, 2.561], [9.094, 3.359, 10.296], [0.866, 9.637, 2.669], [7.397, 9.501, 0.45], [10.956, 6.194, 6.799], [11.549, 5.161, 3.201], [8.046, 5.543, 8.42], [4.583, 9.51, 7.308], [5.399, 10.634, 2.328]], "O": [[4.163, 7.882, 9.268], [8.061, 0.202, 7.446], [10.206, 7.897, 0.438], [6.872, 1.148, 3.227], [10.613, 4.694, 0.362], [0.325, 1.893, 11.191], [1.627, 4.173, 9.764], [5.455, 4.862, 10.339], [10.927, 5.464, 9.444], [0.238, 1.118, 4.243], [11.355, 2.846, 8.282], [3.575, 9.843, 11.452], [4.762, 4.417, 2.124], [0.737, 9.584, 11.015], [9.124, 7.5, 9.619], [8.64, 6.834, 5.465], [9.875, 9.824, 5.389], [10.052, 2.295, 2.203], [6.094, 3.218, 7.705], [2.154, 1.233, 6.197], [1.875, 9.588, 6.422], [3.315, 7.53, 5.195], [1.839, 3.049, 3.417], [5.129, 7.052, 0.621], [1.533, 3.848, 6.512], [10.794, 0.479, 7.03], [4.323, 1.852, 3.724], [6.798, 10.38, 5.012], [3.163, 11.486, 8.765]]}}, "run_times": ["melt and quench on the learned potential PET-MAD-S 1.6 (with VASP's single points, to correct its pressure), 6 runs (98 to 100 atoms): 4,563 to 8,971 s each on 4 vCPUs (AMD EPYC, Intel Xeon).", "r²SCAN+rVV10 relaxation in VASP, 6 runs (98 to 100 atoms): 1,111 to 3,309 s each on 16 vCPUs (AMD EPYC, Intel Xeon).", "r²SCAN response to a field in VASP, 4 runs (98 atoms): 2,046 to 3,546 s each on 16 vCPUs (AMD EPYC, Intel Xeon).", "r²SCAN+rVV10 force constants in VASP, 4 runs (98 atoms): 801 to 1,395 s each on 16 vCPUs (AMD EPYC, Intel Xeon).", "r²SCAN+rVV10 elastic constants in VASP, 6 runs (98 to 100 atoms): 1,265 to 2,024 s each on 16 vCPUs (AMD EPYC, Intel Xeon).", "HSE06 levels in VASP, 4 runs (98 atoms): 347 to 418 s each on 16 vCPUs (AMD EPYC, Intel Xeon).", "r²SCAN optical spectrum in VASP, 4 runs (98 atoms): 745 to 1,287 s each on 16 vCPUs (AMD EPYC, Intel Xeon)."]}